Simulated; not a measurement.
{"formula": "Sr12Pd6In", "space_group": "Im-3", "property": "orbital make-up of the electronic states", "method": {"name": "r²SCAN, with Löwdin's projections of the states", "program": "our DFT code", "known_error": "In our tests on 61 crystals, our DFT code and VASP agreed within 0.05 eV on a centre and 1 point on a share nine times in ten, but another choice of orbitals often changes a share by 10 to 60% of itself, and typically moves a centre by 0.1 eV, or by 0.3 for an early metal's d and 0.7 for a metal's p."}, "notes": ["Our DFT code projects the states on free atoms' orbitals, made orthogonal by Löwdin's method, and our own script averages over energy, so counts and shares are approximate.", "A shell's centre is the mean energy of the middle 80% of its filled states, over all its element's atoms, and its marks are the means around their 10% and 90% points. Its count includes its share of the bonds, so a formally empty shell has one too.", "Energies are from the Fermi level, and states are counted down to −12 eV, or −17 for In 5s and In 5p. A shell may have gaps between its marks, so its centre is a mean and needn't be a level. Weight in a distant band can pull a mark far out, and the centre too.", "Densities of states are of both spins, and are converged to about 5%, except beside narrow peaks and in dips. Those at the Fermi level are averaged over about 0.1 eV, so beside a steep edge they take in its tail.", "The rest of the states lies in shells that aren't named, such as most elements' outer s, or in no orbital, as between the atoms. Most metals' empty p shells aren't projected on, so their neighbours' counts and shares take in part of that weight.", "The empty d shell of Sr is projected on for the shares, and not for the counts.", "The d shell of Sr is wide enough to take in part of the neighbours' states, so its weight at the Fermi level can be too high.", "These states are calculated without spin–orbit coupling, which would split In 5p.", "The remaining notes are on the crystal's structure and ground state.", "r²SCAN can give a metal moments that are too large, or that the real one lacks, and can choose the wrong order."], "values": {"filled_shells": {"Pd 4d": {"electrons_per_atom": 9.7, "centre_eV": -2.79, "lower_mark_eV": -3.5, "upper_mark_eV": -2.1}, "In 5s": {"electrons_per_atom": 1.7, "centre_eV": -4.96, "lower_mark_eV": -5.3, "upper_mark_eV": -2.7}, "In 5p": {"electrons_per_atom": 3.4, "centre_eV": -0.91, "lower_mark_eV": -1.9, "upper_mark_eV": -0.3}}, "states_at_the_fermi_level_per_eV_per_atom": 0.51, "mean_states_per_eV_per_atom_in_ranges_from_the_fermi_level": {"−1.5 to 0 eV": 0.53, "−0.3 to 0 eV": 0.33, "0 to 0.3 eV": 0.89, "0 to 1.5 eV": 0.72}, "shares_at_the_fermi_level_percent": {"Sr 4d": 59, "In 5p": 11, "Pd 4d": 5, "the rest": 25}, "states_at_the_fermi_level_per_eV_per_atom_of_its_element": {"Sr 4d": 0.47, "Pd 4d": 0.082, "In 5s": 0.009, "In 5p": 1.02}}, "structure": {"cell": {"a": 10.966}, "sites": [["Sr", "24g", 0, 0.1803, 0.3091], ["Pd", "12e", 0.1218, 0, 0.5], ["In", "2a", 0, 0, 0]], "relaxed_in": "r²SCAN", "starting_structure": "a calculated one from the Alexandria database"}, "ground_state": {"method": "r²SCAN", "program": "our DFT code", "energy_above_hull_meV_per_atom": 56, "magnetic_order": "ferromagnetic"}, "notes_on_the_results": {"notes": ["Within 1.5 eV of the Fermi level the density of states, per eV and atom and averaged over about 0.1 eV, is highest (1.03) at +0.70 eV. It stays above half of that from +0.03 to +1.13 eV. Within 1.5 eV of the Fermi level it is lowest (0.30) at −0.20 eV."]}, "run_times": {"this_property": ["Our DFT code, r²SCAN single point with density of states, 8 runs (19 atoms, 9×9×9 k-mesh for the density of states, spin-polarised): from 2.4 min (5×5×5 k-mesh) to 9.5 min (7×7×7 k-mesh) on 16 vCPUs, summing to 34 min.", "Of these, the runs added for the analysis of the shells (methods run: r²SCAN) used 5.5 vCPU-hours.", "Of these, the runs added for the analysis of the Fermi level (methods run: r²SCAN) used 3.5 vCPU-hours.", "A calculation may also rest on runs that weren't added for it."]}}